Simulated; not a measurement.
{"formula": "RbTlSnCl4", "space_group": "I4mm", "property": "band gap", "method": {"name": "HSE06, without phonons or spin–orbit coupling, but for the values that name the coupling", "program": "dft", "known_error": "In our tests on ten halides of Tl or Pb, HSE06 without spin–orbit coupling missed the measured gap by 0.3 eV on average, either way."}, "notes": ["The change that spin–orbit coupling makes to the gap is from HSE06 made self-consistent with it.", "If this is a halide perovskite, its gap with the coupling is far too narrow: in our tests by 0.5 eV with germanium, and in static cubic cells by 1.1 to 2.1 with tin and 1.5 with lead.", "Coordinates of k are in the reciprocal axes of the conventional cell."], "values": {"band_gap_eV": 1.99, "gap_type": "direct", "valence_top_at": "zone-boundary point k = (0.5, 0.5, 0.5)", "conduction_bottom_at": "zone-boundary point k = (0.5, 0.5, 0.5)", "least_direct_gap_eV": 1.99, "band_gap_with_spin_orbit_eV": 1.78, "least_direct_gap_with_spin_orbit_eV": 1.78}, "structure": {"cell": {"a": 5.461, "c": 16.071}, "sites": [["Rb", "2a", 0, 0, 0], ["Tl", "2a", 0, 0, 0.276], ["Sn", "2a", 0, 0, 0.6376], ["Cl", "2a", 0, 0, 0.4544], ["Cl", "2a", 0, 0, 0.803], ["Cl", "4b", 0, 0.5, 0.1362]], "relaxed_in": "r²SCAN+rVV10", "starting_structure": "a calculated one from the Alexandria database"}, "ground_state": {"method": "r²SCAN+rVV10", "program": "dft", "energy_above_hull_meV_per_atom": 91, "band_gap_eV": 1.62, "band_gap_with_spin_orbit_eV": 1.41, "magnetic_order": "none"}, "notes_on_the_results": {"notes": ["The conduction bands are as low at the zone-boundary point k = (0.5, 0.5, 0), to within 0.01 eV."]}, "run_times": {"this_property": ["HSE06 single point with band energies, 2 runs (7 atoms): 17 s (3×3×3 k-mesh, bands at 2 k-points) and 19 s (75 k-points, bands at 3 k-points) on 16 vCPUs (Intel Xeon).", "HSE06+SOC single point with band energies (7 atoms, 3×3×3 k-mesh, bands at 2 k-points): 1.7 min on 16 vCPUs (Intel Xeon).", "Together these used 37 vCPU-minutes."]}}